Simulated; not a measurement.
{"material": "amorphous Ta₀.₉Be₀.₁O₂.₃₅ on monolayer MoS₂", "family": "amorphous insulators on monolayer channels", "design": {"channel": "MoS2", "host": "Ta", "guest": "Be", "share": 0.1, "nitrogen": 0}, "what": "one periodic stack of amorphous Ta₀.₉Be₀.₁O₂.₃₅ and monolayer MoS₂, with two interfaces", "formula": "Be3Mo12Ta30H8O82S24", "method": "A stack is periodic, with one perfect trigonal prismatic sheet of 12 formula units between the two faces of a film of the insulator. The film was melted and quenched alone by the learned potential PET-MAD, with every mass set to 25 u, and four hydrogens on each face, which extra anions balance (two H₂O in an oxide). Restraints kept it within 21 Å, the anions apart, and each hydrogen on an anion near its face. That potential, with D3's dispersion, laid the sheet on the film and set the stack's height. Then r²SCAN+rVV10 relaxed its atoms for up to about eight steps at Γ, and r²SCAN at one other k-point lined up the sheet and the film's middle by the potentials at their atoms. The insulator's edges are medians over 6 cells of the glass alone, which PET-MAD quenched and r²SCAN relaxed. They are from PBE0 with 1/ε∞ of exact exchange, in one snapshot of PET-MAD's zero-point and 300 K vibrations. The sheet is cut from the 2H crystal, as r²SCAN+rVV10 relaxes that. Its edges are the free sheet's in HSE06, each moved as spin–orbit coupling moves r²SCAN's. The code is our DFT code, but for the crystal, the spin–orbit shifts and the glass's ε∞, which are VASP's.", "check_against_measurements": {"summary": "This method failed its check, against 20 barriers for holes by photoemission on MoS₂ and WS₂ of one or more layers. A change of insulator was 1.31 eV off (root mean square), where 0.5 was allowed and predicting no change gives 1.28. The values were 1.0 eV off, and the worst, one each of TiO₂ and ZnO, 2.5 eV. Three changes of channel on silica were 0.95 eV off, against 0.57. Six conduction edges by internal photoemission were from 0.4 eV too low to 1.4 eV too high. These figures are from before hydrogen was tethered to the anions in the melt. The channel's gap, which the barrier for electrons subtracts, is unchecked, as are the density, the permittivity and the bonds.", "properties": {}}, "caveats": ["The barriers rest on the dipoles of the film's faces, which the potential and the assumed amount of hydrogen set, and the standard errors leave that out. The potential feels no long-range field, and nothing keeps a film unpolarised. So a stack's barriers are for the film's middle, between faces whose own can differ by 2 eV. An insulator that is grown on a sheet may meet it quite differently, and its screening of the sheet's gap isn't included.", "A stack has a gap if r²SCAN gives it over 0.3 eV at its one k-point. The others are averaged in, and the mean is unsound if they are the majority.", "By our own rule, a cell is partly crystallised if its cations' strongest Bragg peak is over half a perfect crystal's. Glassy ones have 0.15 to 0.4 of it, and some lie between.", "The hybrid's gaps of these glasses can miss those of real films by about 2 eV either way. Silica's is 9.9 eV against a measured 8.9 (Afanas'ev and Stesmans, 2000).", "The quick quench leaves defects in some films, such as molecules of water, or silicon with under four anions."], "this_stack": {"electron_barrier_ev": 1.438, "hole_barrier_ev": 1.938, "r2scan_gap_at_one_k_point_ev": 2.123}, "mean_of_all_stacks": {"electron_barrier_ev": 1.167, "hole_barrier_ev": 2.209, "percent_with_a_gap": 100.0}, "partly_crystallised": false, "strongest_bragg_peak_of_the_cations": 0.34, "closest_pair_across_without_hydrogen": {"atoms": "S–O", "angstrom": 2.89}, "hydrogens_on_no_anion": 0, "oxygens_with_two_or_more_hydrogens": 1, "quench_ps": 13.8, "structure_from_learned_potential": {"lattice_angstrom": [[11.0, 0.0, 0.0], [-5.5, 9.526, 0.0], [0.0, 0.0, 27.251]], "sites_fractional": [["Mo", 0.1553, 0.6853, 0.0627], ["S", 0.8205, 0.3492, 0.0059], ["S", 0.8201, 0.3487, 0.1197], ["Mo", 0.3222, 0.0169, 0.0633], ["S", 0.9873, 0.6839, 0.0061], ["S", 0.9882, 0.6831, 0.1203], ["Mo", 0.1554, 0.1835, 0.0633], ["S", 0.8223, 0.8517, 0.0071], ["S", 0.8216, 0.8504, 0.1207], ["Mo", 0.3219, 0.5171, 0.063], ["S", 0.9881, 0.183, 0.0063], ["S", 0.9894, 0.1849, 0.1205], ["Mo", 0.4888, 0.8505, 0.0634], ["S", 0.1544, 0.5178, 0.0063], ["S", 0.1547, 0.5196, 0.1186], ["Mo", 0.4879, 0.3491, 0.0631], ["S", 0.1552, 0.0165, 0.0064], ["S", 0.1561, 0.0175, 0.1206], ["Mo", 0.6548, 0.6834, 0.0635], ["S", 0.3216, 0.3499, 0.0059], ["S", 0.3223, 0.3506, 0.1201], ["Mo", 0.8219, 0.0175, 0.0639], ["S", 0.4891, 0.6845, 0.0063], ["S", 0.4876, 0.6834, 0.1205], ["Mo", 0.654, 0.1824, 0.063], ["S", 0.3233, 0.8514, 0.006], ["S", 0.322, 0.8507, 0.1203], ["Mo", 0.821, 0.5159, 0.0632], ["S", 0.488, 0.1828, 0.0061], ["S", 0.4883, 0.1835, 0.1202], ["Mo", 0.9887, 0.8505, 0.0636], ["S", 0.6543, 0.5163, 0.0064], ["S", 0.6542, 0.5158, 0.1203], ["Mo", 0.9876, 0.35, 0.063], ["S", 0.6558, 0.0164, 0.0064], ["S", 0.6547, 0.0173, 0.1205], ["O", 0.3204, 0.5459, 0.4015], ["Ta", 0.0695, 0.1521, 0.5364], ["Ta", 0.2764, 0.5207, 0.2663], ["O", 0.2189, 0.6535, 0.7073], ["O", 0.9349, 0.9687, 0.8498], ["O", 0.1643, 0.2026, 0.478], ["O", 0.9896, 0.7181, 0.7888], ["O", 0.7719, 0.7064, 0.905], ["O", 0.7592, 0.249, 0.7026], ["O", 0.9152, 0.4275, 0.6266], ["Ta", 0.7386, 0.4506, 0.3805], ["O", 0.1583, 0.9657, 0.7118], ["Ta", 0.0972, 0.5616, 0.6497], ["O", 0.4347, 0.501, 0.2494], ["O", 0.4557, 0.1858, 0.7392], ["Ta", 0.2776, 0.0346, 0.7617], ["Ta", 0.7687, 0.9656, 0.3586], ["O", 0.8728, 0.1429, 0.3282], ["O", 0.86, 0.0721, 0.679], ["Ta", 0.2396, 0.3716, 0.6424], ["Ta", 0.9891, 0.0117, 0.6892], ["Ta", 0.7896, 0.6025, 0.4984], ["O", 0.5565, 0.7633, 0.4344], ["O", 0.6317, 0.9917, 0.5068], ["Ta", 0.9067, 0.7848, 0.3031], ["O", 0.0915, 0.8057, 0.4284], ["O", 0.9457, 0.1831, 0.5915], ["Ta", 0.5764, 0.5911, 0.3], ["O", 0.2001, 0.2061, 0.8884], ["Ta", 0.1973, 0.8004, 0.2844], ["Ta", 0.9218, 0.849, 0.7887], ["Ta", 0.8648, 0.2316, 0.6439], ["O", 0.2132, 0.2834, 0.58], ["O", 0.879, 0.6854, 0.5624], ["O", 0.1723, 0.8103, 0.5348], ["O", 0.3867, 0.2071, 0.3017], ["O", 0.3353, 0.7973, 0.4403], ["O", 0.7324, 0.6336, 0.2627], ["O", 0.1439, 0.3834, 0.3075], ["Ta", 0.4782, 0.5376, 0.5471], ["O", 0.8465, 0.6158, 0.3449], ["O", 0.95, 0.4535, 0.2217], ["O", 0.1455, 0.5489, 0.4739], ["Ta", 0.1618, 0.7327, 0.4731], ["O", 0.0099, 0.7043, 0.2628], ["Ta", 0.0761, 0.434, 0.8572], ["O", 0.0039, 0.0519, 0.7631], ["Ta", 0.781, 0.4075, 0.7324], ["Ta", 0.0461, 0.8266, 0.5845], ["O", 0.1541, 0.5809, 0.8103], ["O", 0.2743, 0.9703, 0.2528], ["O", 0.9908, 0.2811, 0.5118], ["O", 0.7791, 0.2803, 0.4915], ["O", 0.1515, 0.1799, 0.6685], ["O", 0.7123, 0.1668, 0.5973], ["Be", 0.2681, 0.1033, 0.2697], ["Be", 0.7901, 0.4102, 0.8541], ["O", 0.9657, 0.5505, 0.7176], ["O", 0.1093, 0.7316, 0.6285], ["Ta", 0.1366, 0.6884, 0.7615], ["Ta", 0.4082, 0.7424, 0.3843], ["O", 0.2108, 0.4714, 0.9006], ["O", 0.7174, 0.7749, 0.3317], ["O", 0.5834, 0.7283, 0.5365], ["O", 0.0404, 0.2708, 0.825], ["O", 0.0689, 0.3627, 0.6737], ["Ta", 0.7879, 0.1522, 0.5352], ["Ta", 0.69, 0.8651, 0.4815], ["Ta", 0.4497, 0.3591, 0.7474], ["O", 0.3469, 0.4692, 0.4972], ["O", 0.145, 0.1388, 0.2702], ["O", 0.5217, 0.4604, 0.8056], ["O", 0.1471, 0.976, 0.8164], ["O", 0.4304, 0.6454, 0.319], ["O", 0.4122, 0.3407, 0.4236], ["O", 0.9434, 0.5754, 0.4847], ["O", 0.0973, 0.9996, 0.5512], ["O", 0.9537, 0.9709, 0.3405], ["O", 0.9133, 0.4203, 0.8832], ["O", 0.6829, 0.446, 0.8811], ["O", 0.8644, 0.0175, 0.5214], ["O", 0.1796, 0.4215, 0.2089], ["O", 0.4802, 0.5986, 0.8854], ["O", 0.9169, 0.8919, 0.2464], ["O", 0.882, 0.4166, 0.3999], ["O", 0.7308, 0.7295, 0.8107], ["Be", 0.168, 0.9035, 0.3853], ["O", 0.3603, 0.4157, 0.7033], ["O", 0.6387, 0.4473, 0.7175], ["O", 0.7766, 0.3852, 0.799], ["O", 0.8019, 0.9906, 0.4246], ["O", 0.8671, 0.824, 0.7241], ["Ta", 0.0717, 0.1819, 0.3223], ["O", 0.2534, 0.6772, 0.2523], ["O", 0.2235, 0.5356, 0.613], ["O", 0.4323, 0.4949, 0.613], ["Ta", 0.2618, 0.3713, 0.434], ["O", 0.0603, 0.3206, 0.4191], ["O", 0.1, 0.8602, 0.3331], ["O", 0.6144, 0.4879, 0.5331], ["O", 0.2086, 0.232, 0.3709], ["Ta", 0.4094, 0.2219, 0.3686], ["O", 0.6983, 0.5025, 0.4393], ["O", 0.2764, 0.218, 0.7833], ["O", 0.9776, 0.8979, 0.6351], ["O", 0.5986, 0.2575, 0.3724], ["O", 0.8027, 0.767, 0.478], ["O", 0.2928, 0.8699, 0.773], ["O", 0.282, 0.7746, 0.3442], ["O", 0.5652, 0.4596, 0.3439], ["O", 0.3061, 0.0422, 0.3903], ["Ta", 0.9701, 0.3914, 0.4584], ["Ta", 0.0995, 0.1302, 0.8301], ["Ta", 0.6299, 0.5938, 0.8581], ["O", 0.5757, 0.9082, 0.3564], ["H", 0.9618, 0.5411, 0.2356], ["H", 0.8805, 0.8448, 0.2156], ["H", 0.8538, 0.384, 0.2276], ["H", 0.087, 0.414, 0.207], ["H", 0.227, 0.2858, 0.9096], ["H", 0.714, 0.467, 0.915], ["H", 0.377, 0.5542, 0.8924], ["H", 0.8376, 0.8059, 0.9011]]}, "structure_after_r2scan": {"lattice_angstrom": [[11.0, 0.0, 0.0], [-5.5, 9.526, 0.0], [0.0, 0.0, 27.251]], "sites_fractional": [["Mo", 0.1304, 0.6959, 0.0613], ["S", 0.7966, 0.3617, 0.0039], ["S", 0.7964, 0.3614, 0.1183], ["Mo", 0.2972, 0.0284, 0.0615], ["S", 0.9642, 0.6958, 0.0041], ["S", 0.9637, 0.6948, 0.119], ["Mo", 0.1307, 0.1951, 0.0615], ["S", 0.7973, 0.8627, 0.0046], ["S", 0.7968, 0.8615, 0.119], ["Mo", 0.297, 0.5284, 0.0612], ["S", 0.9641, 0.1952, 0.0041], ["S", 0.9646, 0.1962, 0.1189], ["Mo", 0.4638, 0.8615, 0.0616], ["S", 0.1302, 0.5293, 0.004], ["S", 0.1305, 0.5302, 0.1178], ["Mo", 0.464, 0.3613, 0.0612], ["S", 0.1301, 0.0278, 0.0043], ["S", 0.1308, 0.0287, 0.1191], ["Mo", 0.6302, 0.6949, 0.0615], ["S", 0.2973, 0.3615, 0.004], ["S", 0.2983, 0.3618, 0.1184], ["Mo", 0.7976, 0.0291, 0.0617], ["S", 0.4637, 0.6953, 0.0042], ["S", 0.4631, 0.6942, 0.119], ["Mo", 0.6299, 0.1947, 0.0612], ["S", 0.2978, 0.8622, 0.0041], ["S", 0.2971, 0.8618, 0.1189], ["Mo", 0.7973, 0.5288, 0.0613], ["S", 0.4634, 0.1944, 0.0039], ["S", 0.4638, 0.1951, 0.1188], ["Mo", 0.9638, 0.8617, 0.0617], ["S", 0.6301, 0.528, 0.0041], ["S", 0.6304, 0.5281, 0.1187], ["Mo", 0.9639, 0.3622, 0.0612], ["S", 0.6307, 0.028, 0.0043], ["S", 0.6304, 0.0287, 0.1189], ["O", 0.3205, 0.5412, 0.4013], ["Ta", 0.0728, 0.1471, 0.536], ["Ta", 0.2739, 0.5146, 0.2653], ["O", 0.2362, 0.6572, 0.706], ["O", 0.9514, 0.9687, 0.8505], ["O", 0.167, 0.197, 0.4778], ["O", 0.0062, 0.7163, 0.7885], ["O", 0.7969, 0.7044, 0.9062], ["O", 0.7736, 0.2491, 0.7038], ["O", 0.9279, 0.4238, 0.6271], ["Ta", 0.7391, 0.4485, 0.3796], ["O", 0.1715, 0.9587, 0.7146], ["Ta", 0.1125, 0.5597, 0.6495], ["O", 0.4325, 0.4952, 0.2494], ["O", 0.4683, 0.1854, 0.7393], ["Ta", 0.2942, 0.0316, 0.7636], ["Ta", 0.7683, 0.9602, 0.3591], ["O", 0.8719, 0.1362, 0.3284], ["O", 0.8763, 0.0722, 0.6801], ["Ta", 0.2534, 0.3669, 0.6433], ["Ta", 0.0034, 0.0102, 0.6911], ["Ta", 0.7908, 0.5984, 0.4986], ["O", 0.558, 0.7575, 0.4342], ["O", 0.6337, 0.9828, 0.5089], ["Ta", 0.9069, 0.7837, 0.3032], ["O", 0.0888, 0.7936, 0.4273], ["O", 0.9501, 0.1764, 0.5913], ["Ta", 0.5759, 0.5863, 0.2993], ["O", 0.2136, 0.2006, 0.8916], ["Ta", 0.1956, 0.797, 0.2836], ["Ta", 0.9393, 0.8484, 0.7903], ["Ta", 0.8751, 0.2294, 0.6445], ["O", 0.2167, 0.2791, 0.5805], ["O", 0.8804, 0.6847, 0.563], ["O", 0.1739, 0.8046, 0.5335], ["O", 0.3867, 0.2022, 0.3031], ["O", 0.3362, 0.7908, 0.4402], ["O", 0.7319, 0.6311, 0.2622], ["O", 0.1436, 0.3787, 0.3076], ["Ta", 0.4799, 0.5292, 0.5472], ["O", 0.8476, 0.6147, 0.3442], ["O", 0.9443, 0.4447, 0.2253], ["O", 0.144, 0.54, 0.4722], ["Ta", 0.1623, 0.7246, 0.4721], ["O", 0.0091, 0.7058, 0.2617], ["Ta", 0.0996, 0.4381, 0.8579], ["O", 0.0223, 0.0523, 0.7644], ["Ta", 0.7988, 0.4088, 0.7336], ["Ta", 0.0514, 0.8216, 0.5839], ["O", 0.1711, 0.5789, 0.8083], ["O", 0.2749, 0.9677, 0.2529], ["O", 0.9939, 0.2761, 0.5118], ["O", 0.7793, 0.2698, 0.4911], ["O", 0.1686, 0.1765, 0.6702], ["O", 0.7208, 0.164, 0.5988], ["Be", 0.2685, 0.1001, 0.2704], ["Be", 0.8119, 0.4096, 0.8555], ["O", 0.9833, 0.5498, 0.7172], ["O", 0.1165, 0.7232, 0.6264], ["Ta", 0.1553, 0.6904, 0.761], ["Ta", 0.4078, 0.7375, 0.3827], ["O", 0.2361, 0.4828, 0.901], ["O", 0.7167, 0.7707, 0.3315], ["O", 0.5852, 0.7195, 0.5367], ["O", 0.0651, 0.2737, 0.8261], ["O", 0.0827, 0.3588, 0.6732], ["Ta", 0.7915, 0.1455, 0.5359], ["Ta", 0.6911, 0.8579, 0.4811], ["Ta", 0.4665, 0.3593, 0.7494], ["O", 0.347, 0.463, 0.4976], ["O", 0.1447, 0.1349, 0.2714], ["O", 0.5387, 0.4591, 0.8083], ["O", 0.1605, 0.9722, 0.8174], ["O", 0.4298, 0.6415, 0.3184], ["O", 0.4145, 0.3396, 0.4237], ["O", 0.9418, 0.5668, 0.4864], ["O", 0.0992, 0.9942, 0.5511], ["O", 0.9544, 0.9664, 0.3425], ["O", 0.9362, 0.4212, 0.884], ["O", 0.7043, 0.4438, 0.8827], ["O", 0.8676, 0.012, 0.5212], ["O", 0.1766, 0.4188, 0.2077], ["O", 0.5056, 0.6018, 0.8891], ["O", 0.9122, 0.8915, 0.2474], ["O", 0.8829, 0.4147, 0.3998], ["O", 0.7498, 0.7257, 0.8127], ["Be", 0.1677, 0.8956, 0.3852], ["O", 0.3737, 0.4129, 0.7059], ["O", 0.6552, 0.4476, 0.7197], ["O", 0.7961, 0.3857, 0.8001], ["O", 0.8013, 0.9876, 0.4254], ["O", 0.8793, 0.8245, 0.726], ["Ta", 0.072, 0.179, 0.3233], ["O", 0.25, 0.6716, 0.2528], ["O", 0.2403, 0.5343, 0.6132], ["O", 0.4437, 0.4845, 0.6139], ["Ta", 0.2621, 0.3673, 0.4341], ["O", 0.0583, 0.3112, 0.4179], ["O", 0.1009, 0.8579, 0.3329], ["O", 0.6146, 0.4787, 0.5317], ["O", 0.2106, 0.2289, 0.3715], ["Ta", 0.4083, 0.2153, 0.37], ["O", 0.7033, 0.505, 0.4381], ["O", 0.2945, 0.2153, 0.7867], ["O", 0.9939, 0.896, 0.6372], ["O", 0.5981, 0.254, 0.3748], ["O", 0.8078, 0.7648, 0.4776], ["O", 0.3124, 0.8696, 0.7753], ["O", 0.2796, 0.7687, 0.3444], ["O", 0.5673, 0.4557, 0.3435], ["O", 0.3046, 0.0356, 0.3917], ["Ta", 0.9681, 0.3822, 0.4572], ["Ta", 0.1181, 0.1305, 0.8322], ["Ta", 0.6506, 0.5914, 0.8607], ["O", 0.5752, 0.9038, 0.3566], ["H", 0.955, 0.5352, 0.2352], ["H", 0.8724, 0.8462, 0.2166], ["H", 0.845, 0.3801, 0.2241], ["H", 0.0846, 0.4133, 0.206], ["H", 0.2502, 0.2789, 0.9142], ["H", 0.734, 0.4627, 0.9168], ["H", 0.401, 0.5586, 0.8942], ["H", 0.8586, 0.8051, 0.9038]]}, "definitions": "The barrier for holes is the channel's valence edge less the insulator's, and that for electrons is the insulator's conduction edge less the channel's. By our own rule, the glass's valence edge passes over one filled level for every 20 anions, which in oxides usually puts it 0.2 to 0.7 eV under the highest, and with nitrogen can put it further. Its conduction edge passes over up to as many empty levels that are spread over fewer than ten atoms.", "run_times": ["r²SCAN and HSE06 on the channel in our DFT code, 2 runs (3 to 12 atoms): 8 to 30 s each on 16 vCPUs (AMD EPYC, Intel Xeon).", "melt, quench and vibrations of the glass with PET-MAD, 6 runs (97 atoms): 1,395 to 1,918 s each on 4 vCPUs (AMD EPYC).", "r²SCAN relaxation of the glass in our DFT code, 6 runs (97 atoms): 263 to 558 s each on 16 vCPUs (AMD EPYC, Intel Xeon).", "levels of the glass in our DFT code, once with HSE06 and twice with dielectric-dependent PBE0, 6 runs (97 atoms): 185 to 330 s each on 16 vCPUs (AMD EPYC).", "melt and quench of the film with PET-MAD, 16 runs (123 atoms): 1,360 to 2,225 s each on 4 vCPUs (AMD EPYC).", "relaxation of the sheet on the film with PET-MAD and D3, 16 runs (159 atoms): 484 to 1,127 s each on 4 vCPUs (AMD EPYC).", "r²SCAN+rVV10 relaxation of the stack in our DFT code, 16 runs (159 atoms): 62 to 156 s each on 16 vCPUs (AMD EPYC, Intel Xeon)."]}